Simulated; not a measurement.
{"formula": "KYbS2", "space_group": "R-3m", "property": "band gap", "method": {"name": "HSE06, without phonons or spin–orbit coupling", "program": "dft", "known_error": "We have no test on such magnets, and in our tests on 44 magnetic insulators of 3d metals HSE06 missed the measured gap by 0.7 eV on average."}, "notes": ["Whether the gap is direct is judged in the zone of the magnetic cell, which is 4 times as large as the crystal's primitive cell and folds its bands.", "HSE06 with spin–orbit coupling isn't set up here for magnets.", "Spin–orbit coupling, which is left out, splits a partly filled f shell, and may change this gap markedly.", "The remaining notes are on the crystal's structure and ground state.", "r²SCAN binds trivalent Yb too weakly, by about 0.6 eV for each Yb atom beyond its usual error, and divalent YbCl₂ by 0.4, in our tests against measurement. It also puts Yb's filled 4f levels too high, which narrows the gap of a compound of divalent Yb or closes it.", "r²SCAN can give a metal moments that are too large, or that the real one lacks, and can choose the wrong order."], "caution": "The crystal's structure or ground state is in some doubt; see the notes after the results.", "values": {"band_gap_eV": 2.23, "gap_type": "indirect, but nearly direct", "least_direct_gap_eV": 2.24, "band_gap_with_spin_orbit_eV": null, "sizes_of_the_largest_moments_within_atomic_spheres_μB": {"Yb": 0.97}}, "structure": {"cell": {"a": 4.018, "c": 21.696}, "sites": [["K", "3a", 0, 0, 0], ["Yb", "3b", 0, 0, 0.5], ["S", "6c", 0, 0, 0.2327]], "relaxed_in": "r²SCAN", "starting_structure": "a measured one from the Crystallography Open Database"}, "ground_state": {"method": "r²SCAN", "program": "dft", "energy_above_hull_meV_per_atom": 0, "band_gap_eV": 0.0, "band_gap_with_spin_orbit_eV": 0.0, "magnetic_order": "antiferromagnetic"}, "notes_on_the_results": {"notes": ["The structure was relaxed as a metal's, since r²SCAN leaves it no gap.", "The remaining notes are on the crystal's structure and ground state.", "With an open 4f shell on Yb, the crystal may really have a gap: in our tests r²SCAN left none in NaYbS₂, to which HSE06 gave 2.2 eV."]}, "run_times": {"this_property": ["HSE06 single point with band energies, 2 runs (16 atoms, 40 k-points, spin-polarised): 12 min (bands at 5 k-points) and 13 min (bands at 7 k-points) on 32 vCPUs (AMD EPYC)."]}}